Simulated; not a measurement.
{"formula": "La6Cu5Ga", "space_group": "Cmmm", "property": "optical response and colour of a metal", "method": {"name": "r²SCAN", "program": "our DFT code", "known_error": "In our tests on 21 metals, its reflectance near 633 nm missed the measured one by 4 percentage points in the median, but by 19 to 28 in copper, TiN and AuAl₂, and in an earlier test by 38 in VN."}, "notes": ["The spectrum is that of independent particles, without local fields or spin–orbit coupling. The free electrons' damping isn't calculated, but taken as 0.1 eV. The transitions between bands are smeared by 0.1 eV, and their lifetimes, which would smooth peaks and dips, are left out.", "A reflectance is a flat surface's at normal incidence, and the colour is that of its mirror reflection in daylight. They and ε are means over polarisations. The film is free-standing and has that mean ε, and the sunlight is AM1.5G. The sphere is far smaller than the wavelength, and a value for a range is a mean over photon energy.", "r²SCAN puts the filled d bands of Cu too high, so any transitions from them begin too low, in a true metal by some tenths of an eV. r²SCAN misplaces the f levels of La, so the transitions from or to them are unreliable.", "The lowest plasmon is taken as the first energy at which ε₁ rises through zero with an ε₂ under 2, or under 5 if that zero is sharp. The strongest peak of energy loss can lie far higher. Over 8 eV ε₁ often grazes zero, so the plasmon can be many eV wide, and another zero could have counted. Its energy hasn't been tested against measurement."], "values": {"unscreened_plasma_energy_of_free_electrons_eV": 3.62, "least_unscreened_plasma_energy_over_polarisations_eV": 3.5, "polarisation_of_plasmon_and_onset": "none, as they are those of the mean ε", "lowest_plasmon_eV": 11.38, "interband_onset_eV": null, "reflectance_percent": {"450 nm": 54, "550 nm": 55, "633 nm": 55, "650 nm": 55}, "permittivity_at_633_nm": {"ε1": -3.1, "ε2": 17}, "interband_ε2": {"0.5 eV": 75, "0.75 eV": 40, "1 eV": 27, "1.25 eV": 22, "1.5 eV": 21, "2 eV": 17, "3 eV": 8.8, "5 eV": 7.8}, "plasmonic_quality_−ε1/ε2_at_633_nm": 0.18, "colour_CIELAB": {"L*": 79, "a*": -1, "b*": 2, "C*": 3}, "sunlight_absorbed_by_an_opaque_piece_percent": 40, "daylight_through_a_10_nm_film_percent": 27, "width_of_hyperbolic_range_eV": 0.0, "absorption_of_a_small_sphere_in_water_um2_per_um3": {"400 to 700 nm": 21, "700 to 1350 nm": 6.3}, "mean_interband_ε2_from_800_to_2500_nm": 33}, "structure": {"cell": {"a": 5.145, "b": 15.572, "c": 7.386}, "sites": [["La", "4k", 0, 0, 0.2389], ["La", "8n", 0, 0.3294, 0.2516], ["Cu", "2b", 0.5, 0, 0], ["Cu", "4i", 0, 0.167, 0], ["Cu", "4j", 0, 0.1543, 0.5], ["Ga", "2c", 0.5, 0, 0.5]], "relaxed_in": "r²SCAN", "starting_structure": "a calculated one from the Alexandria database"}, "ground_state": {"method": "r²SCAN", "program": "our DFT code", "energy_above_hull_meV_per_atom": 60, "magnetic_order": "none"}, "repeats": [{"of": "a metal's optical spectrum", "report": ["Where the record gives no value, any figure that this repeat has for it isn't a value either.", "Optical spectrum by independent particles, in VASP with r²SCAN, on the structure that r²SCAN relaxed in our DFT code, without local fields or spin–orbit coupling. It takes from our DFT code what the highest bands add to ε₁. The free electrons' damping isn't calculated, but taken as 0.1 eV. VASP smears the transitions by 0.25 eV, against 0.1 in our DFT code, so more of the lowest ones' absorption can show at 0.5 eV. VASP's usual k-meshes left some of the spectrum's values unsettled, so they are all from a denser run.", "The free electrons' plasma energy is 3.48 eV (3.6 along a, 3.5 along b and 3.3 along c). With the other transitions, the lowest plasmon lies at 11.36 eV, where the mean ε₁ rises through zero and ε₂, with the free electrons' part, is 0.51.", "The transitions between bands give a mean ε₂ of 92 at 0.5 eV, 29 at 1 eV, 17 at 2 eV, 9.4 at 3 eV and 8.1 at 5 eV. It is already over 1 at 0.3 eV, the lowest energy that is looked at, so no onset is given. A clear window, in which it stays under 1 just above the plasmon, is looked for only where the plasmon lies under 5 eV.", "At 633 nm (1.96 eV) the mean ε is −3.0 + 17i, so that −ε₁/ε₂ is 0.18, and a flat surface reflects 55%, as a mean over polarisations.", "It reflects 52% at 450 nm, 54% at 550 nm and 55% at 650 nm. In daylight that is a lightness L* of 79, with a* = −1 (red is positive and green negative) and b* = 2 (yellow is positive and blue negative), for a chroma of 2.", "An opaque piece absorbs 40% of sunlight (AM1.5G), and a free film 10 nm thick, with its ε averaged over directions, would pass 27% of daylight.", "A sphere of it in water, far smaller than the wavelength, has a cross-section for absorption, in μm² for each μm³, of 21 from 400 to 700 nm and 6.3 from 700 to 1350 nm, as means over photon energy. It has no strong, clear peak between 0.5 and 5 eV, but rises to 65 by 5 eV. The sphere's plasmon needs ε₁ near −3.5 and a small ε₂.", "From 800 to 2500 nm the transitions between bands give a mean ε₂ of 36. Within that range their ε₂ is 92 at 0.5 eV, 43 at 0.75 eV, 29 at 1 eV, 23 at 1.25 eV and 20 at 1.5 eV.", "Between 0.3 and 8 eV, ε₁ has opposite signs for two polarisations over no range that is 0.05 eV wide, so it isn't hyperbolic.", "These values are from the mean of the spectra on several k-meshes, whose plasma energies are 3.4, 3.5 and 3.5 eV."]}], "notes_on_the_results": {"notes": ["The free electrons' plasma energy is 3.62 eV (3.7 along a, 3.5 along b and 3.7 along c). The mean ε₁ first rises through zero at 4.03 eV, but with an ε₂ of 7.5 that is too damped to count as a plasmon. The lowest zero that is sharp, or has little loss, is the plasmon at 11.38 eV.", "Up to 8 eV, the mean ε₂ of the transitions between bands has a local peak of 9.4 at 4.6 eV. It is already over 1 at 0.3 eV, the lowest energy that is looked at, so no onset is given. A clear window, in which it stays under 1 just above the plasmon, is looked for only where the plasmon lies under 5 eV.", "The absorption of a small sphere of it in water has no strong, clear peak between 0.5 and 5 eV, but rises to 68 μm² per μm³ by 5 eV. The sphere's plasmon needs ε₁ near −3.5 and a small ε₂.", "From 4.00 eV to 4.09 eV, ε₁ is negative for one polarisation and positive for another, and that is the widest of several such stretches. But to count as hyperbolic it has to be larger in size than ε₂ in both, and no such range is 0.05 eV wide. Within that stretch it comes nearest at 4.03 eV, where ε is 0.23 + 7.5i along a, 0.14 + 7.7i along b and −0.28 + 7.4i along c."]}, "run_times": {"this_property": ["Our DFT code, r²SCAN single point with independent-particle optics (12 atoms, 192 k-points, 96-point k-mesh for the optics, 244 bands, k·p interpolation between the k-points): 4.4 min on 4 vCPUs (Intel Xeon)."]}}